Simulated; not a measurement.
{"formula": "KCuCoSe3", "space_group": "P2_1/m", "property": "orbital make-up of the electronic states", "method": {"name": "r²SCAN, with Löwdin's projections of the states", "program": "our DFT code", "known_error": "In our tests on 61 crystals, our DFT code and VASP agreed within 0.05 eV on a centre and 1 point on a share nine times in ten, but another choice of orbitals often changes a share by 10 to 60% of itself, and typically moves a centre by 0.1 eV, or by 0.3 for an early metal's d and 0.7 for a metal's p."}, "notes": ["Our DFT code projects the states on free atoms' orbitals, made orthogonal by Löwdin's method, and our own script averages over energy, so counts and shares are approximate.", "A shell's centre is the mean energy of the middle 80% of its filled states, over all its element's atoms, and its marks are the means around their 10% and 90% points. Its count includes its share of the bonds, so a formally empty shell has one too.", "Energies are from the Fermi level, and states are counted down to −12 eV, or −17 for K 3p and Se 4p. A shell may have gaps between its marks, so its centre is a mean and needn't be a level. Weight in a distant band can pull a mark far out, and the centre too.", "Densities of states are of both spins, and are converged to about 5%, except beside narrow peaks and in dips. Those at the Fermi level are averaged over about 0.1 eV, so beside a steep edge they take in its tail.", "The empty d shell of K isn't projected on, though those of Ca, Sr and Ba are. So the other atoms' figures take in part of that weight, and can read up to about a fifth higher than they would beside one of those three.", "The rest of the states lies in shells that aren't named, such as most elements' outer s, or in no orbital, as between the atoms. Most metals' empty p shells aren't projected on, so their neighbours' counts and shares take in part of that weight.", "These states are calculated without spin–orbit coupling, which would split Se 4p."], "structure": {"cell": {"a": 8.23, "b": 3.65, "c": 9.457, "beta": 113.91}, "sites": [["K", "2e", 0.2668, 0.25, 0.2358], ["Cu", "2e", 0.4284, 0.25, 0.8997], ["Co", "2e", 0.8276, 0.25, 0.3528], ["Se", "2e", 0.3625, 0.25, 0.6327], ["Se", "2e", 0.7458, 0.25, 0.0696], ["Se", "2e", 0.9732, 0.25, 0.6266]], "relaxed_in": "r²SCAN", "starting_structure": "a calculated one from the Open Quantum Materials Database"}, "values": {"filled_shells": {"K 3p": {"electrons_per_atom": 6.0, "centre_eV": -14.38, "lower_mark_eV": -14.6, "upper_mark_eV": -14.1}, "Cu 3d": {"electrons_per_atom": 9.6, "centre_eV": -2.64, "lower_mark_eV": -4.1, "upper_mark_eV": -1.0}, "Co 3d": {"electrons_per_atom": 7.7, "centre_eV": -1.64, "lower_mark_eV": -3.6, "upper_mark_eV": -0.6}, "Se 4p": {"electrons_per_atom": 4.7, "centre_eV": -3.18, "lower_mark_eV": -5.3, "upper_mark_eV": -0.7}}, "states_at_the_fermi_level_per_eV_per_atom": 0.5, "mean_states_per_eV_per_atom_in_ranges_from_the_fermi_level": {"−1.5 to 0 eV": 1.03, "−0.3 to 0 eV": 0.45, "0 to 0.3 eV": 0.35, "0 to 1.5 eV": 0.32}, "shares_at_the_fermi_level_percent": {"Se 4p": 54, "Co 3d": 26, "Cu 3d": 16, "the rest": 3}, "states_at_the_fermi_level_per_eV_per_atom_of_its_element": {"Cu 3d": 0.49, "Co 3d": 0.78, "Se 4p": 0.54}}, "ground_state": {"method": "r²SCAN", "program": "our DFT code", "energy_above_hull_meV_per_atom": 52, "magnetic_order": "none"}, "notes_on_the_results": {"notes": ["Within 1.5 eV of the Fermi level the density of states, per eV and atom and averaged over about 0.1 eV, is highest (1.52) at −0.80 eV. It stays above half of that from −2.03 to −0.33 eV, which reaches beyond those 1.5 eV. Unaveraged, it is under 0.002, as in a gap or a very light band, from about +0.72 to +1.02 eV."]}, "run_times": {"this_property": ["Our DFT code, r²SCAN single point with density of states (12 atoms, 200 k-points, 1,296-point k-mesh for the density of states): 96 s on 16 vCPUs (Intel Xeon)."]}}